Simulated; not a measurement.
{"formula": "Sc2ZrRu3", "space_group": "P-3m1", "property": "electric field gradients and quadrupole couplings", "method": {"name": "r²SCAN", "program": "dft", "known_error": "In our tests on 74 crystals, 83 quadrupole couplings of various elements lay typically 10% from the measured ones, and within 25% four times in five, though small ones can be far off."}, "notes": ["The gradients are for atoms at rest. Vzz is the tensor's principal value of largest size. A coupling is the size of eQVzz/h, for the isotope's tabulated quadrupole moment Q (Stone, IAEA, INDC(NDS)-0833, 2021). A site's number counts its element's sites in the structure's order."], "caution": "Some of these results are doubtful; see the notes after them.", "structure": {"cell": {"a": 4.548, "c": 11.112}, "sites": [["Sc", "1a", 0, 0, 0], ["Sc", "1b", 0, 0, 0.5], ["Sc", "2d", "1/3", "2/3", 0.1624], ["Zr", "2d", "1/3", "2/3", 0.6689], ["Ru", "2c", 0, 0, 0.2514], ["Ru", "2d", "1/3", "2/3", 0.4166], ["Ru", "2d", "1/3", "2/3", 0.9149]], "relaxed_in": "r²SCAN", "starting_structure": "a calculated one from the Alexandria database"}, "values": {"sites": {"Sc1": {"Vzz_1e21_V_per_m2": -0.01}, "Sc2": {"Vzz_1e21_V_per_m2": -0.33, "asymmetry": 0.0, "Vzz_axis": "along c (towards a neighbouring Ru)", "isotope": "45Sc", "quadrupole_coupling_size_MHz": 1.74, "highest_NQR_line_MHz": 0.372}, "Sc3": {"Vzz_1e21_V_per_m2": 0.23, "asymmetry": 0.0, "Vzz_axis": "along c (towards a neighbouring Ru)", "isotope": "45Sc", "quadrupole_coupling_size_MHz": 1.2, "highest_NQR_line_MHz": 0.257}, "Zr": {"Vzz_1e21_V_per_m2": null}, "Ru1": {"Vzz_1e21_V_per_m2": -0.64, "asymmetry": 0.0, "isotope": "101Ru", "quadrupole_coupling_size_MHz": 7.12, "highest_NQR_line_MHz": 2.13}, "Ru2": {"Vzz_1e21_V_per_m2": -0.61, "asymmetry": 0.0, "isotope": "101Ru", "quadrupole_coupling_size_MHz": 6.76, "highest_NQR_line_MHz": 2.03}, "Ru3": {"Vzz_1e21_V_per_m2": 2.3, "asymmetry": 0.0, "isotope": "101Ru", "quadrupole_coupling_size_MHz": 25.5, "highest_NQR_line_MHz": 7.66}}}, "ground_state": {"method": "r²SCAN", "program": "dft", "energy_above_hull_meV_per_atom": 1, "magnetic_order": "none"}, "notes_on_the_results": {"notes": ["In 10²¹ V/m², Vzz comes out as +0.18 (asymmetry 0.00) at Zr. That isn't given as a value, since it changes much with the k-points.", "At Sc1, a coarser mesh of k-points changes the gradient by 356%.", "At Sc3, a coarser mesh of k-points changes the gradient by 6%.", "At Ru1, Ru2 and Ru3, a coarser mesh of k-points may change the gradient by up to a quarter, or by 0.04 × 10²¹ V/m² where it is small.", "At Sc1 the asymmetry comes out as 0.00, with Vzz along c (towards a neighbouring Ru), and 45Sc's coupling and highest NQR line as 0.036 and 0.008 MHz. Only Vzz is given as a value, and it shows only that the gradient is near zero, since in a metal so small a one may be mostly the k-mesh's noise."]}, "run_times": {"this_property": ["r²SCAN single point with electric field gradients (12 atoms, 1,125 k-points): 17 s on 16 vCPUs (Intel Xeon).", "r²SCAN single point with electric field gradients (12 atoms, 605 k-points): 28 s on 4 vCPUs (Intel Xeon).", "Together these used 6.4 vCPU-minutes."]}}